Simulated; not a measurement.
{"formula": "Ca3Ge3Si", "space_group": "C2/m", "property": "orbital make-up of the electronic states", "method": {"name": "r²SCAN, with Löwdin's projections of the states", "program": "our DFT code", "known_error": "In our tests on 61 crystals, our DFT code and VASP agreed within 0.05 eV on a centre and 1 point on a share nine times in ten, but another choice of orbitals often changes a share by 10 to 60% of itself, and typically moves a centre by 0.1 eV, or by 0.3 for an early metal's d and 0.7 for a metal's p."}, "notes": ["Our DFT code projects the states on free atoms' orbitals, made orthogonal by Löwdin's method, and our own script averages over energy, so counts and shares are approximate.", "A shell's centre is the mean energy of the middle 80% of its filled states, over all its element's atoms, and its marks are the means around their 10% and 90% points. Its count includes its share of the bonds, so a formally empty shell has one too.", "Energies are from the Fermi level, and states are counted down to −17 eV. A shell may have gaps between its marks, so its centre is a mean and needn't be a level. Weight in a distant band can pull a mark far out, and the centre too.", "Densities of states are of both spins, and are converged to about 5%, except beside narrow peaks and in dips. Those at the Fermi level are averaged over about 0.1 eV, so beside a steep edge they take in its tail.", "The rest of the states lies in shells that aren't named, such as most elements' outer s, or in no orbital, as between the atoms. Most metals' empty p shells aren't projected on, so their neighbours' counts and shares take in part of that weight.", "The empty d shell of Ca is projected on for the shares, and not for the counts.", "The d shell of Ca is wide enough to take in part of the neighbours' states, so its weight at the Fermi level can be too high."], "structure": {"cell": {"a": 10.946, "b": 4.539, "c": 13.704, "beta": 108.89}, "sites": [["Ca", "4i", 0.0145, 0, 0.3802], ["Ca", "4i", 0.1052, 0, 0.9219], ["Ca", "4i", 0.2323, 0, 0.2284], ["Ge", "4i", 0.3261, 0, 0.4571], ["Ge", "4i", 0.3939, 0, 0.9242], ["Ge", "4i", 0.4821, 0, 0.7704], ["Si", "4i", 0.2712, 0, 0.6204]], "relaxed_in": "r²SCAN", "starting_structure": "a calculated one from the Alexandria database"}, "values": {"filled_shells": {"Ge 4s": {"electrons_per_atom": 1.6, "centre_eV": -8.61, "lower_mark_eV": -11.2, "upper_mark_eV": -3.9}, "Ge 4p": {"electrons_per_atom": 3.4, "centre_eV": -2.86, "lower_mark_eV": -6.8, "upper_mark_eV": -0.9}, "Si 3p": {"electrons_per_atom": 3.0, "centre_eV": -4.02, "lower_mark_eV": -9.1, "upper_mark_eV": -1.2}}, "states_at_the_fermi_level_per_eV_per_atom": 0.39, "mean_states_per_eV_per_atom_in_ranges_from_the_fermi_level": {"−1.5 to 0 eV": 0.32, "−0.3 to 0 eV": 0.27, "0 to 0.3 eV": 0.46, "0 to 1.5 eV": 0.5}, "shares_at_the_fermi_level_percent": {"Ca 3d": 41, "Ge 4p": 36, "Si 3p": 5, "Ge 4s": 3, "the rest": 15}, "states_at_the_fermi_level_per_eV_per_atom_of_its_element": {"Ca 3d": 0.37, "Ge 4s": 0.024, "Ge 4p": 0.32, "Si 3p": 0.14}}, "ground_state": {"method": "r²SCAN", "program": "our DFT code", "energy_above_hull_meV_per_atom": 86, "magnetic_order": "none"}, "notes_on_the_results": {"notes": ["Within 1.5 eV of the Fermi level the density of states, per eV and atom and averaged over about 0.1 eV, is highest (0.63) at +1.10 eV. Within 1.5 eV of the Fermi level it is lowest (0.23) at −0.40 eV."]}, "run_times": {"this_property": ["Our DFT code, r²SCAN single point with density of states, 2 runs (14 atoms, 9×9×9 k-mesh, 16×16×16 k-mesh for the density of states): 8.0 to 8.8 min each on 16 vCPUs (AMD EPYC).", "Of these, the runs added for the analysis of the shells (methods run: r²SCAN) used 2.1 vCPU-hours.", "Of these, the runs added for the analysis of the Fermi level (methods run: r²SCAN) used 2.4 vCPU-hours.", "A calculation may also rest on runs that weren't added for it."]}}